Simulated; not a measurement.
{"material": "Al₃Sc(111) on CaF₂(111) (fluorite structure)", "family": "metal films on oxides and halides", "design": {"metal": "Al3Sc(111)", "substrate": "CaF2(111)"}, "interface": "Al₃Sc(111) on CaF₂(111) (fluorite structure)", "metal_structure": "L1₂", "model": "A clean film on a clean face, at 0 K. It is strained to a common cell with at least six of its atoms to a layer, and never to a smaller one or a multiple of that, even where the two lattices match, so it usually meets the face at many different sites. The work of adhesion is the work to part them, or twice the metal's surface energy if that is less. The contact angle follows from it by the Young–Dupré equation.", "method": "r²SCAN+rVV10 with PAW at 450 eV, in the DFT code. The learned potential PET-MAD searched for the face's reconstruction and the film's placing, and DFT relaxed the lowest that it found, with the ceramic's lower half held and the film's outer layers rigid. There is no dipole correction. Each material's crystal and surface energy, and an insulator's band edges, were calculated once beforehand, and aren't among this design's timed runs.", "check_against_measurements": {"summary": "The work of adhesion was compared with published wetting, mostly read at second hand (Harding 1970, Ogino 1973, Li 1992, Gladkikh 2015, and others). Nearly all is of liquid drops, whose works were divided by 0.78, the median ratio of the liquids' measured tensions to the calculated surface energies. On 46 pairs, changes were 0.73 J/m² off, against 0.84 for predicting none, but changes of substrate alone were no better than predicting none, and Fe, Co and Ni on silica came out about 1 J/m² too low. So the least change is supported only for a change of metal. A single contact angle, fitted to all pairs, does better, at 0.60. Pairs that reacted in the laboratory were left out, though some are allowed here, such as Ti on MgO. The angle was not scored, and the height and the barrier are unchecked. Three pairs that were found later, on Y₂O₃ and BaTiO₃, were missed by 0.4 to 0.6 J/m², and leave those figures nearly as they are. Only 16 of the listed crystals were compared, so the rest are unchecked, as are films of Sb, Bi and compounds.", "properties": {"work of adhesion": {"bar": "missed, with an error in a change of 0.73 J/m² where at most 0.45 was allowed, and 73% of signs right where 80% were needed", "least_change_taken_as_resolved": "0.8 J/m²"}}, "failed": {"a work of adhesion's change between two substrates": "an error in a change of 0.68 J/m², against a bar of 0.45 and 0.60 for predicting no change"}}, "warnings": ["The film is perfectly ordered, and none of its elements is let gather at a face. Its contact angle is only formal."], "work_of_adhesion_J_per_m2": 0.45, "work_to_part_J_per_m2": 0.45, "work_to_part_before_sides_relax_J_per_m2": 0.89, "work_to_part_by_PET_MAD_J_per_m2": 0.47, "given_back_as_sides_relax_J_per_m2": {"film": 0.09, "ceramic": 0.35}, "contact_angle_degrees": 135, "metal_surface_energy_J_per_m2": 1.5, "ceramic_surface_energy_mean_of_both_faces_J_per_m2": 0.6, "first_layer_above_highest_ceramic_atom_angstrom": 2.15, "first_layer_to_nearest_ceramic_atom": {"Al–F": {"least_angstrom": 2.2, "mean_angstrom": 3.2, "film_atoms": 9, "film_atoms_near_the_least": 1, "near_means_within_angstrom": 0.35}, "Al–Ca": {"least_angstrom": 3.49, "mean_angstrom": 3.7, "film_atoms": 9, "film_atoms_near_the_least": 7, "near_means_within_angstrom": 0.35}, "Sc–F": {"least_angstrom": 2.12, "mean_angstrom": 2.13, "film_atoms": 3, "film_atoms_near_the_least": 3, "near_means_within_angstrom": 0.35}, "Sc–Ca": {"least_angstrom": 3.62, "mean_angstrom": 3.64, "film_atoms": 3, "film_atoms_near_the_least": 3, "near_means_within_angstrom": 0.35}}, "in_the_top_angstrom_of_a_cell_of_the_bare_face": "1 F and 1 Ca", "area_angstrom2": 88.9, "film_principal_strains": [0.014, 0.014], "angle_as_laid_between_film_shortest_in_plane_bond_and_face_shortest_repeat_degrees": 10.9, "k_mesh": [3, 3, 1], "electron_barrier_with_HSE06_edges_eV": 2.82, "ceramic_HSE06_gap_on_its_mesh_eV": 9.53, "barrier_range_over_the_middle_atoms_eV": 0.32, "barrier_definition": "The bulk's HSE06 conduction edge, lined up on the electrostatic potential at the slab's middle atoms, less the slab's r²SCAN+rVV10 Fermi level. The range is the span of those atoms' line-ups. That span is between single sites of a thin, relaxed slab, and isn't the mean's error. In 173 test designs the innermost atoms alone moved the mean by at most about 0.25 eV.", "bulk_HSE06_and_r2SCAN_edges_seconds_on_16_CPUs": 4, "crystals": ["Al₃Sc is indexed in Pm-3m, with a = 4.079 Å, as DFT relaxed it. It started from the Materials Project's entry mp-2121, which PET-MAD relaxed first."], "structure_relaxed_by_PET_MAD": {"cell_angstrom": [[-9.574, 3.317, 0.0], [-7.66, -6.633, 0.0], [0.0, 0.0, 28.735]], "elements": ["F", "F", "F", "F", "F", "F", "F", "Ca", "Ca", "Ca", "Ca", "Ca", "Ca", "Ca", "F", "F", "F", "F", "F", "F", "F", "F", "F", "F", "F", "F", "F", "F", "Ca", "Ca", "Ca", "Ca", "Ca", "Ca", "Ca", "F", "F", "F", "F", "F", "F", "F", "F", "F", "F", "F", "F", "F", "F", "Ca", "Ca", "Ca", "Ca", "Ca", "Ca", "Ca", "F", "F", "F", "F", "F", "F", "F", "Al", "Al", "Al", "Al", "Al", "Al", "Al", "Al", "Al", "Sc", "Sc", "Sc", "Al", "Al", "Al", "Al", "Al", "Al", "Al", "Al", "Al", "Sc", "Sc", "Sc", "Al", "Al", "Al", "Al", "Al", "Al", "Al", "Al", "Al", "Sc", "Sc", "Sc", "Al", "Al", "Al", "Al", "Al", "Al", "Al", "Al", "Al", "Sc", "Sc", "Sc"], "positions_angstrom": [[-9.57, -1.105, 5.5], [-7.655, 2.212, 5.5], [-5.74, -1.105, 5.5], [-11.485, -4.422, 5.5], [-1.91, -1.105, 5.5], [-7.655, -4.422, 5.5], [-13.4, -1.105, 5.5], [-11.488, -2.213, 6.313], [-9.573, 1.104, 6.313], [-7.658, -2.213, 6.313], [-5.743, 1.104, 6.313], [-3.828, -2.213, 6.313], [-9.573, -5.53, 6.313], [-15.318, -2.213, 6.313], [-13.402, -3.317, 7.116], [-11.487, -0.0, 7.116], [-9.572, -3.317, 7.116], [-7.657, -0.0, 7.116], [-5.742, -3.317, 7.116], [-3.827, -0.0, 7.116], [-17.232, -3.317, 7.116], [-11.489, -2.211, 8.659], [-9.574, 1.105, 8.659], [-7.659, -2.211, 8.659], [-5.744, 1.105, 8.659], [-3.829, -2.211, 8.659], [-9.574, -5.528, 8.659], [-15.319, -2.211, 8.659], [-13.404, -3.317, 9.454], [-11.489, 0.0, 9.454], [-9.574, -3.317, 9.454], [-7.66, 0.0, 9.454], [-5.745, -3.317, 9.454], [-3.83, 0.0, 9.454], [0.0, 0.0, 9.454], [-9.645, -1.173, 10.334], [-7.758, 2.244, 10.393], [-5.76, -1.104, 10.246], [-11.538, -4.379, 10.312], [-1.836, -1.04, 10.415], [-7.587, -4.502, 10.411], [-13.317, -1.094, 10.33], [-13.627, -3.25, 11.972], [-11.421, 0.2, 12.102], [-9.51, -3.566, 11.977], [-7.716, -0.02, 11.764], [-5.613, -3.266, 11.837], [-3.862, -0.026, 11.791], [-9.591, 3.328, 12.517], [-9.558, -1.27, 12.608], [-7.674, 2.048, 12.746], [-5.806, -1.063, 12.544], [-11.643, -4.386, 12.592], [-2.07, -0.973, 12.777], [-7.475, -4.324, 12.746], [-13.291, -1.044, 12.628], [-11.488, -2.237, 13.184], [-9.037, 0.476, 13.946], [-7.593, -2.18, 13.354], [-5.776, 1.036, 13.351], [-4.013, -1.966, 13.829], [-10.365, -5.685, 13.933], [-15.05, -1.574, 13.921], [-21.291, -5.13, 15.838], [-19.411, 0.506, 16.166], [-15.545, -3.987, 16.251], [-18.514, -4.529, 16.227], [-24.253, -5.642, 16.138], [-12.719, -3.439, 16.176], [-19.467, -7.292, 16.16], [-17.531, -1.69, 16.244], [-23.23, -2.812, 16.136], [-20.327, -2.299, 16.028], [-16.566, -6.66, 16.01], [-14.696, -1.26, 16.03], [-21.978, -1.756, 18.467], [-18.166, -6.173, 18.47], [-16.235, -0.632, 18.486], [-19.102, -1.171, 18.486], [-15.262, -5.627, 18.487], [-21.015, -6.726, 18.451], [-20.058, -3.966, 18.478], [-25.802, -5.059, 18.467], [-14.31, -2.869, 18.489], [-11.45, -2.297, 18.583], [-17.193, -3.404, 18.574], [-22.911, -4.524, 18.522], [-18.789, -2.853, 20.879], [-24.534, -3.959, 20.879], [-13.045, -1.748, 20.879], [-21.662, -3.406, 20.879], [-17.832, -7.828, 20.879], [-15.917, -2.301, 20.879], [-20.704, -0.642, 20.879], [-16.874, -5.065, 20.879], [-22.619, -6.17, 20.879], [-19.747, -5.617, 20.879], [-17.832, -0.09, 20.879], [-14.002, -4.512, 20.879], [-21.343, -5.065, 23.234], [-19.428, 0.463, 23.234], [-15.598, -3.959, 23.234], [-18.47, -4.512, 23.234], [-24.215, -5.617, 23.234], [-12.726, -3.406, 23.234], [-19.428, -7.276, 23.234], [-17.513, -1.748, 23.234], [-23.258, -2.854, 23.234], [-20.385, -2.301, 23.234], [-16.555, -6.723, 23.234], [-14.64, -1.195, 23.234]]}, "structure_relaxed_by_DFT": {"cell_angstrom": [[-9.574, 3.317, 0.0], [-7.66, -6.633, 0.0], [0.0, 0.0, 28.735]], "elements": ["F", "F", "F", "F", "F", "F", "F", "Ca", "Ca", "Ca", "Ca", "Ca", "Ca", "Ca", "F", "F", "F", "F", "F", "F", "F", "F", "F", "F", "F", "F", "F", "F", "Ca", "Ca", "Ca", "Ca", "Ca", "Ca", "Ca", "F", "F", "F", "F", "F", "F", "F", "F", "F", "F", "F", "F", "F", "F", "Ca", "Ca", "Ca", "Ca", "Ca", "Ca", "Ca", "F", "F", "F", "F", "F", "F", "F", "Al", "Al", "Al", "Al", "Al", "Al", "Al", "Al", "Al", "Sc", "Sc", "Sc", "Al", "Al", "Al", "Al", "Al", "Al", "Al", "Al", "Al", "Sc", "Sc", "Sc", "Al", "Al", "Al", "Al", "Al", "Al", "Al", "Al", "Al", "Sc", "Sc", "Sc", "Al", "Al", "Al", "Al", "Al", "Al", "Al", "Al", "Al", "Sc", "Sc", "Sc"], "positions_angstrom": [[-9.57, -1.105, 5.5], [-7.655, 2.212, 5.5], [-5.74, -1.105, 5.5], [-11.485, -4.422, 5.5], [-1.91, -1.105, 5.5], [-7.655, -4.422, 5.5], [-13.4, -1.105, 5.5], [-11.488, -2.213, 6.313], [-9.573, 1.104, 6.313], [-7.658, -2.213, 6.313], [-5.743, 1.104, 6.313], [-3.828, -2.213, 6.313], [-9.573, -5.53, 6.313], [-15.318, -2.213, 6.313], [-13.402, -3.317, 7.116], [-11.487, -0.0, 7.116], [-9.572, -3.317, 7.116], [-7.657, -0.0, 7.116], [-5.742, -3.317, 7.116], [-3.827, -0.0, 7.116], [-17.232, -3.317, 7.116], [-11.489, -2.211, 8.659], [-9.574, 1.105, 8.659], [-7.659, -2.211, 8.659], [-5.744, 1.105, 8.659], [-3.829, -2.211, 8.659], [-9.574, -5.528, 8.659], [-15.319, -2.211, 8.659], [-13.404, -3.317, 9.454], [-11.489, 0.0, 9.454], [-9.574, -3.317, 9.454], [-7.66, 0.0, 9.454], [-5.745, -3.317, 9.454], [-3.83, 0.0, 9.454], [0.0, 0.0, 9.454], [-9.623, -1.172, 10.248], [-7.735, 2.227, 10.281], [-5.76, -1.103, 10.202], [-11.542, -4.391, 10.24], [-1.858, -1.054, 10.288], [-7.597, -4.482, 10.304], [-13.328, -1.083, 10.243], [-13.664, -3.218, 11.841], [-11.393, 0.21, 11.918], [-9.515, -3.597, 11.843], [-7.737, 0.002, 11.691], [-5.633, -3.298, 11.739], [-3.826, -0.043, 11.708], [-9.595, 3.316, 12.225], [-9.554, -1.263, 12.544], [-7.681, 2.071, 12.685], [-5.784, -1.078, 12.514], [-11.636, -4.381, 12.543], [-2.05, -0.998, 12.724], [-7.495, -4.354, 12.691], [-13.294, -1.001, 12.578], [-11.495, -2.219, 12.893], [-9.057, 0.506, 13.841], [-7.609, -2.203, 13.11], [-5.776, 1.063, 13.096], [-3.952, -2.052, 13.567], [-10.332, -5.702, 13.811], [-15.074, -1.579, 13.808], [-21.285, -5.159, 15.751], [-19.399, 0.499, 15.996], [-15.488, -4.013, 16.147], [-18.54, -4.562, 16.127], [-24.236, -5.641, 16.032], [-12.688, -3.456, 16.005], [-19.465, -7.331, 16.002], [-17.527, -1.688, 16.125], [-23.204, -2.842, 16.027], [-20.313, -2.328, 15.894], [-16.55, -6.664, 15.886], [-14.696, -1.276, 15.898], [-21.972, -1.766, 18.358], [-18.172, -6.194, 18.364], [-16.232, -0.642, 18.381], [-19.075, -1.173, 18.374], [-15.228, -5.642, 18.386], [-20.987, -6.736, 18.342], [-20.054, -4.001, 18.378], [-25.787, -5.096, 18.357], [-14.279, -2.907, 18.38], [-11.431, -2.318, 18.465], [-17.176, -3.428, 18.445], [-22.898, -4.543, 18.448], [-18.77, -2.872, 20.762], [-24.515, -3.978, 20.762], [-13.026, -1.767, 20.762], [-21.642, -3.425, 20.762], [-17.813, -7.848, 20.762], [-15.898, -2.32, 20.762], [-20.685, -0.661, 20.762], [-16.855, -5.084, 20.762], [-22.6, -6.189, 20.762], [-19.728, -5.636, 20.762], [-17.813, -0.108, 20.762], [-13.983, -4.531, 20.762], [-21.323, -5.084, 23.117], [-19.408, 0.444, 23.117], [-15.579, -3.978, 23.117], [-18.451, -4.531, 23.117], [-24.196, -5.636, 23.117], [-12.706, -3.425, 23.117], [-19.408, -7.295, 23.117], [-17.494, -1.767, 23.117], [-23.238, -2.872, 23.117], [-20.366, -2.32, 23.117], [-16.536, -6.742, 23.117], [-14.621, -1.214, 23.117]]}, "notes_on_the_results": {"warnings": ["The ceramic's top, from which the height is taken, is at its highest F, and 0.46 Å above the bare face's. Of the atoms in its outer 1 Å, 4 of 7 F have risen by 0.19 to 0.47 Å, 3 of 7 Ca have risen by 0.11 to 0.15 Å and 3 of 7 F have sunk by 0.27 to 0.48 Å. The rest have kept their heights within 0.1 Å."]}, "run_times": ["search of a film's placings with PET-MAD (111 atoms): 89 s on 16 vCPUs (Intel Xeon).", "r²SCAN+rVV10 relaxation of a slab, 5 runs (48 to 111 atoms): 31 to 445 s each on 16 vCPUs (AMD EPYC, Intel Xeon).", "r²SCAN+rVV10 levels of a slab (111 atoms): 55 s on 16 vCPUs (AMD EPYC)."]}